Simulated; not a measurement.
{"formula": "Ca2Ni4ZnGe3", "space_group": "P-4m2", "property": "electric field gradients and quadrupole couplings", "method": {"name": "r²SCAN", "program": "our DFT code", "known_error": "In our tests on 74 crystals, 83 quadrupole couplings of various elements lay typically 10% from the measured ones, and within 25% four times in five, though small ones can be far off."}, "notes": ["The gradients are for atoms at rest. Vzz is the tensor's principal value of largest size. A coupling is the size of eQVzz/h, for the isotope's tabulated quadrupole moment Q (Stone, IAEA, INDC(NDS)-0833, 2021). A site's number counts its element's sites in the structure's order."], "caution": "Some of these results are doubtful; see the notes after them.", "structure": {"cell": {"a": 4.098, "c": 9.582}, "sites": [["Ca", "2g", 0, 0.5, 0.248], ["Ni", "1a", 0, 0, 0], ["Ni", "1b", 0.5, 0.5, 0], ["Ni", "2g", 0, 0.5, 0.6296], ["Zn", "1c", 0.5, 0.5, 0.5], ["Ge", "1d", 0, 0, 0.5], ["Ge", "2g", 0, 0.5, 0.8748]], "relaxed_in": "r²SCAN", "starting_structure": "a calculated one from the Alexandria database"}, "values": {"sites": {"Ca": {"Vzz_1e21_V_per_m2": 0.57, "asymmetry": 0.2, "isotope": "43Ca", "quadrupole_coupling_size_MHz": 0.558, "highest_NQR_line_MHz": 0.119}, "Ni1": {"Vzz_1e21_V_per_m2": 0.44, "asymmetry": 0.0, "isotope": "61Ni", "quadrupole_coupling_size_MHz": 1.72, "highest_NQR_line_MHz": 0.858}, "Ni2": {"Vzz_1e21_V_per_m2": 0.75, "asymmetry": 0.0, "isotope": "61Ni", "quadrupole_coupling_size_MHz": 2.95, "highest_NQR_line_MHz": 1.47}, "Ni3": {"Vzz_1e21_V_per_m2": 1.95, "asymmetry": 0.81, "isotope": "61Ni", "quadrupole_coupling_size_MHz": 7.62, "highest_NQR_line_MHz": 4.2}, "Zn": {"Vzz_1e21_V_per_m2": 2.24, "asymmetry": 0.0, "Vzz_axis": "along c", "isotope": "67Zn", "quadrupole_coupling_size_MHz": 6.6, "highest_NQR_line_MHz": 1.98}, "Ge1": {"Vzz_1e21_V_per_m2": -4.53, "asymmetry": 0.0, "isotope": "73Ge", "quadrupole_coupling_size_MHz": 21.4, "highest_NQR_line_MHz": 3.57}, "Ge2": {"Vzz_1e21_V_per_m2": -0.57, "asymmetry": 0.89, "isotope": "73Ge", "quadrupole_coupling_size_MHz": 2.72, "highest_NQR_line_MHz": 0.422}}}, "ground_state": {"method": "r²SCAN", "program": "our DFT code", "energy_above_hull_meV_per_atom": 19, "magnetic_order": "none"}, "notes_on_the_results": {"notes": ["The gradient at Ni1, Ni2 and Ni3 is less sure than the known error says. In our repeats of gradients over 0.3 × 10²¹ V/m² that passed our other checks, our DFT code's and VASP's sizes differed by over a quarter at 17 of 48 sites of Ni and 12 of 44 of Ir, against 4% of all others.", "At Ca, Ni1, Ni2, Ni3, Ge1 and Ge2, a coarser mesh of k-points may change the gradient by up to a quarter, or by 0.04 × 10²¹ V/m² where it is small.", "Where the asymmetry is near 1, Vzz's sign and axis say little."]}, "run_times": {"this_property": ["Our DFT code, r²SCAN single point with electric field gradients (10 atoms, 2,352 k-points): 48 s on 16 vCPUs (AMD EPYC).", "Our DFT code, r²SCAN single point with electric field gradients (10 atoms, 1,152 k-points): 91 s on 4 vCPUs (AMD EPYC).", "Together these used 19 vCPU-minutes."]}}